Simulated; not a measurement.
{"formula": "Sc2Ir2O7", "space_group": "Fd-3m", "property": "optical response and colour of a metal", "method": {"name": "r²SCAN", "program": "dft", "known_error": "In our tests on 21 metals, its reflectance near 633 nm missed the measured one by 4 percentage points in the median, but by 19 to 28 in copper, TiN and AuAl₂, and in an earlier test by 38 in VN."}, "notes": ["The spectrum is that of independent particles, without local fields or spin–orbit coupling. The free electrons' damping isn't calculated, but taken as 0.1 eV. The transitions between bands are smeared by 0.1 eV, and their lifetimes, which would smooth peaks and dips, are left out.", "A reflectance is a flat surface's at normal incidence, and the colour is that of its mirror reflection in daylight. They and ε are means over polarisations. The film is free-standing and has that mean ε, and the sunlight is AM1.5G. The sphere is far smaller than the wavelength, and a value for a range is a mean over photon energy.", "These are the figures of the magnetic order that is given, and can change much with that order. The plasma energy and colour can be far off if the moments are false.", "The lowest plasmon is taken as the first energy at which ε₁ rises through zero with an ε₂ under 2, or under 5 if that zero is sharp. The strongest peak of energy loss can lie far higher.", "The remaining notes are on the crystal's structure and ground state.", "Without a U, r²SCAN can turn an insulating oxide or halide with moments into a metal.", "The magnetic orders were compared without spin–orbit coupling, which is strong on Ir, and can change which is lowest.", "r²SCAN can give a metal moments that are too large, or that the real one lacks, and can choose the wrong order."], "caution": "The crystal's structure or ground state is in some doubt; see the notes after the results.", "structure": {"origin_choice": 2, "cell": {"a": 9.855}, "sites": [["Sc", "16c", 0, 0, 0], ["Ir", "16d", 0.5, 0.5, 0.5], ["O", "8a", 0.125, 0.125, 0.125], ["O", "48f", 0.4046, 0.125, 0.125]], "relaxed_in": "r²SCAN", "starting_structure": "a calculated one from the Alexandria database"}, "values": {"unscreened_plasma_energy_of_free_electrons_eV": 1.59, "lowest_plasmon_eV": 1.18, "interband_onset_eV": null, "width_of_clear_window_above_plasmon_eV": 0.0, "reflectance_percent": {"450 nm": 21, "550 nm": 16, "633 nm": 14, "650 nm": 13}, "permittivity_at_633_nm": {"ε1": 4.7, "ε2": 0.13}, "interband_ε2": {"0.5 eV": 19, "0.75 eV": 7.5, "1 eV": 3.7, "1.25 eV": 1.2, "1.5 eV": 1.0, "2 eV": 0.12, "3 eV": 0.89, "5 eV": 3.6}, "colour_CIELAB": {"L*": 47, "a*": -1, "b*": -9, "C*": 9}, "sunlight_absorbed_by_an_opaque_piece_percent": 78, "daylight_through_a_10_nm_film_percent": 92, "absorption_of_a_small_sphere_in_water_um2_per_um3": {"400 to 700 nm": 0.86, "700 to 1350 nm": 10}, "mean_interband_ε2_from_800_to_2500_nm": 5.2}, "ground_state": {"method": "r²SCAN", "program": "dft", "energy_above_hull_meV_per_atom": 87, "magnetic_order": "ferromagnetic"}, "notes_on_the_results": {"notes": ["With the transitions between bands, the lowest plasmon lies at 1.18 eV, where the mean ε₁ rises through zero and ε₂, with the free electrons' part, is 1.8.", "Up to 8 eV, the mean ε₂ of the transitions between bands has local peaks of 5.6 at 4.2 eV and 8.7 at 6.6 eV. It is already over 1 at 0.3 eV, the lowest energy that is looked at, so no onset is given. But it falls under 1 higher up. Counting only energies below 5 eV, it stays there longest from 1.51 eV, and that stretch ends at 3.03 eV. It is over 1 at the plasmon, so no clear window, in which it would stay under 1, opens there.", "Between 0.5 and 5 eV, a small sphere of it in water absorbs with its most prominent peak at 1.05 eV, where its cross-section for each volume is 25 μm² per μm³ and ε is −1.6 + 3.2i. The sphere's plasmon needs ε₁ near −3.5 and a small ε₂.", "The remaining notes are on the crystal's structure and ground state.", "The Ir ions lie on a symmetry axis and, by a rough count from the net moment, may have their d level partly filled, and no run started from a Jahn–Teller distortion that alternates from ion to ion. So r²SCAN could have missed a gap that needs such a distortion, or an order of the orbitals or charges.", "Spin–orbit coupling takes the ground state's density of states at the Fermi level from 0.23 to 0.36 per eV per atom."]}, "run_times": {"this_property": ["r²SCAN single point with independent-particle optics (22 atoms, 8×8×8 k-mesh, 219 bands, k·p interpolation between the k-points, spin-polarised): 53 s on 16 vCPUs (AMD EPYC)."]}}